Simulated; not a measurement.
{"formula": "Ti5Pd6Cu", "space_group": "Immm", "property": "relaxed structure and formation energy", "method": {"name": "r²SCAN", "program": "dft", "known_error": "On alloys and other crystals with few anions or none in our tests, it missed measured formation enthalpies by 0.05 eV per atom and volumes by 1.5% on average. Its competing phases and elements may have used any of our builds. Put on one zero, their energies agreed within 0.13 meV per atom in nine of ten, but about one magnetic run in fifty ended in another state."}, "notes": ["A learned potential took the relaxation's first steps, and DFT finished it. No distortion of lower symmetry was looked for, except any that an order of spins or orbitals brings, so the crystal may be unstable against one.", "The hull is built from a list of measured and predicted phases of these elements, in the same method. Most of those were relaxed by a learned potential and then loosely by DFT, which in a few left the potential's cell as it was.", "In our tests the cohesive energies of 22 transition metals missed by 0.4 eV per atom on average, and a compound carries its elements' errors in proportion.", "The states at the Fermi level are averaged over about 0.1 eV.", "A label such as Ti1 counts that element's sites, in the structure's order.", "The formation energy is relative to ω-Ti (lower in r²SCAN than its usual form), fcc Pd (ferromagnetic in r²SCAN, unlike the real metal; the moments lower that metal by about 10 meV per Pd atom) and fcc Cu.", "Our list of phases has no other structure of this formula, so none was compared.", "r²SCAN can give a metal moments that are too large, or that the real one lacks, and can choose the wrong order."], "caution": "Some of these results are doubtful; see the notes after them.", "structure": {"cell": {"a": 3.974, "b": 7.557, "c": 11.987}, "sites": [["Ti", "2a", 0, 0, 0], ["Ti", "4i", 0, 0, 0.3354], ["Ti", "4j", 0.5, 0, 0.162], ["Pd", "4h", 0, 0.2408, 0.5], ["Pd", "8l", 0, 0.2551, 0.167], ["Cu", "2d", 0.5, 0, 0.5]], "relaxed_in": "r²SCAN", "before_relaxation": {"source": "a calculated one from the Alexandria database", "space_group": "Immm", "cell": {"a": 3.992, "b": 7.644, "c": 12.056}, "sites": [["Ti", "2a", 0, 0, 0], ["Ti", "4i", 0, 0, 0.3346], ["Ti", "4j", 0.5, 0, 0.1612], ["Pd", "4h", 0, 0.242, 0.5], ["Pd", "8l", 0, 0.2543, 0.1675], ["Cu", "2d", 0.5, 0, 0.5]]}}, "values": {"formation_energy_eV_per_atom": -0.515, "energy_above_hull_meV_per_atom": 45, "cohesive_energy_eV_per_atom": 4.84, "band_gap_eV": 0.0, "states_at_fermi_level_per_eV_per_atom": 0.74, "unenhanced_sommerfeld_coefficient_mJ_per_K2_per_mol_of_atoms": 1.74, "density_g_per_cm3": 8.68, "volume_Å3_per_atom": 15.0, "magnetic_order": "antiferromagnetic", "kind_of_order_is_decided_in_this_method": false, "net_moment_μB_per_formula_unit": 0.0, "dimensions_of_bonding": 3, "is_polar": false, "nearest_neighbours_Å": {"Ti–Pd": 2.68, "Pd–Cu": 2.69, "Ti–Ti": 2.78}, "neighbours": {"Ti1": "4 Ti at 2.78 Å and 8 Pd (4 at 2.78 and 4 at 2.79 Å) [cuboctahedron]", "Ti2": "8 Pd (2 at 2.68, 4 at 2.72 and 2 at 2.79 Å), 2 Cu at 2.80 Å and 2 Ti at 2.88 Å [cuboctahedron]", "Ti3": "8 Pd (4 at 2.76 and 4 at 2.77 Å) and 4 Ti (2 at 2.78 and 2 at 2.88 Å) [cuboctahedron]", "Pd1": "6 Ti (2 at 2.68, 2 at 2.76 and 2 at 2.79 Å), 2 Cu at 2.69 Å and 4 Pd at 2.82 Å [cuboctahedron]", "Pd2": "7 Ti at 2.72 to 2.79 Å, 1 Cu at 2.73 Å and 4 Pd (2 at 2.81 and 2 at 2.82 Å) [cuboctahedron]", "Cu": "8 Pd (4 at 2.69 and 4 at 2.73 Å) and 4 Ti at 2.80 Å [cuboctahedron]"}, "shortest_distances_of_other_pairs_Å": {"Cu–Cu": 3.97}, "lowest_mixture_of_other_formulas": [{"formula": "Ti2Pd3Cu", "space_group": "P4mm", "share_of_atoms": 0.5, "formation_energy_eV_per_atom": -0.566, "structure_is_by_analogy": true}, {"formula": "Ti2Pd3", "space_group": "Cmcm", "share_of_atoms": 0.312, "formation_energy_eV_per_atom": -0.616, "structure_is_from": "the Materials Project"}, {"formula": "Ti2Pd", "space_group": "I4/mmm", "share_of_atoms": 0.188, "formation_energy_eV_per_atom": -0.453, "structure_is_from": "the Materials Project"}], "energy_above_that_mixture_meV_per_atom": 45}, "notes_on_the_results": {"notes": ["The magnetic order is undecided, since the lowest states are too close to rank with confidence."]}, "run_times": {"relaxation_and_ground_state": ["The learned potential PET-MAD, first guess at the structure, which DFT may not use (12 atoms): 10 s on 4 vCPUs (Intel Xeon).", "r²SCAN single point, 12 runs (12 atoms): from 15 s (48 k-points, spin-polarised) to 90 s (189 k-points, spin-polarised, light settings) on 4 vCPUs, summing to 8.1 min.", "r²SCAN single point, 19 runs (spin-polarised): from 9 s (12 atoms, 288 k-points, light settings) to 3.0 min (24 atoms, 160 k-points, light settings) on 16 vCPUs, summing to 12 min.", "r²SCAN relaxation, 2 runs (spin-polarised): 25 s (12 atoms, 288 k-points, 6 steps) and 1.8 min (24 atoms, 270 k-points, 5 steps) on 16 vCPUs (AMD EPYC).", "r²SCAN single point, 2 runs (24 atoms, 144 k-points, spin-polarised, light settings): 94 s to 2.1 min each on 16 vCPUs.", "r²SCAN single point with band energies (24 atoms, 270 k-points, bands at 120 k-points, spin-polarised): 83 s on 16 vCPUs (Intel Xeon).", "Together these used 5.8 vCPU-hours."]}}